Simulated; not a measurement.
{"formula": "C11H11NO5", "space_group": "P-1", "property": "orbital make-up of the electronic states", "method": {"name": "r²SCAN+rVV10, with Löwdin's projections of the states", "program": "our DFT code", "known_error": "In our tests on 61 crystals, our DFT code and VASP agreed within 0.05 eV on a centre and 1 point on a share nine times in ten, but another choice of orbitals often changes a share by 10 to 60% of itself, and typically moves a centre by 0.1 eV, or by 0.3 for an early metal's d and 0.7 for a metal's p."}, "notes": ["Our DFT code projects the states on free atoms' orbitals, made orthogonal by Löwdin's method, and our own script averages over energy, so counts and shares are approximate.", "A shell's centre is the mean energy of the middle 80% of its filled states, over all its element's atoms, and its marks are the means around their 10% and 90% points. Its count includes its share of the bonds, so a formally empty shell has one too.", "What a shell has below the lowest energy that is counted, as in the 2s bands of N, O and F, is left out, so its count can be short.", "Energies are from the valence-band top, and states are counted down to −12 eV. A shell may have gaps between its marks, so its centre is a mean and needn't be a level. Weight in a distant band can pull a mark far out, and the centre too.", "The shares of the highest filled and the lowest empty state are means over any states that are degenerate with them. Those within 0.3 eV can differ, since a flatter band nearby can outweigh that state.", "The rest of the states lies in shells that aren't named, such as most elements' outer s, or in no orbital, as between the atoms.", "The remaining notes are on the crystal's structure and ground state.", "In a crystal of molecules, the gap in r²SCAN+rVV10 was typically 35 to 45% narrower than by G₀W₀ in our tests."], "values": {"filled_shells": {"C 2p": {"electrons_per_atom": 2.7, "centre_eV": -4.27, "lower_mark_eV": -8.7, "upper_mark_eV": -0.6}, "H 1s": {"electrons_per_atom": 0.7, "centre_eV": -5.02, "lower_mark_eV": -9.3, "upper_mark_eV": -2.0}, "O 2p": {"electrons_per_atom": 4.4, "centre_eV": -3.13, "lower_mark_eV": -7.5, "upper_mark_eV": -0.6}, "N 2p": {"electrons_per_atom": 1.9, "centre_eV": -7.37, "lower_mark_eV": -8.0, "upper_mark_eV": -5.8}}, "shares_within_0.3_eV_of_the_valence_band_top_percent": {"C 2p": 51, "O 2p": 42, "H 1s": 5, "the rest": 2}, "shares_within_0.3_eV_of_the_conduction_band_bottom_percent": {"O 2p": 41, "C 2p": 29, "N 2p": 26, "H 1s": 1, "the rest": 3}, "shares_of_the_highest_filled_state_percent": {"C 2p": 47, "O 2p": 45, "H 1s": 6, "the rest": 2}, "shares_of_the_lowest_empty_state_percent": {"O 2p": 37, "C 2p": 35, "N 2p": 24, "H 1s": 1, "the rest": 3}}, "structure": {"cell": {"a": 6.53, "b": 8.538, "c": 9.82, "alpha": 97.98, "beta": 96.06, "gamma": 111.16}, "sites": [["C", "2i", 0.0442, 0.3573, 0.0601], ["C", "2i", 0.0917, 0.955, 0.2396], ["C", "2i", 0.1077, 0.0403, 0.7996], ["C", "2i", 0.1301, 0.9007, 0.8664], ["C", "2i", 0.2142, 0.3743, 0.482], ["C", "2i", 0.2315, 0.2556, 0.5606], ["C", "2i", 0.275, 0.5428, 0.5496], ["C", "2i", 0.3083, 0.3039, 0.7044], ["C", "2i", 0.3316, 0.1726, 0.7857], ["C", "2i", 0.3508, 0.594, 0.6922], ["C", "2i", 0.3661, 0.4735, 0.7694], ["H", "2i", 0.0519, 0.5847, 0.8821], ["H", "2i", 0.0374, 0.6908, 0.0484], ["H", "2i", 0.1116, 0.8545, 0.2893], ["H", "2i", 0.1596, 0.3392, 0.3702], ["H", "2i", 0.2135, 0.4483, 0.068], ["H", "2i", 0.1891, 0.1241, 0.5095], ["H", "2i", 0.2416, 0.0532, 0.222], ["H", "2i", 0.396, 0.7258, 0.7416], ["H", "2i", 0.4192, 0.1037, 0.7282], ["H", "2i", 0.426, 0.5128, 0.8805], ["H", "2i", 0.4885, 0.8219, 0.0397], ["O", "2i", 0.0628, 0.2185, 0.1219], ["O", "2i", 0.199, 0.6244, 0.3421], ["O", "2i", 0.3107, 0.8951, 0.9053], ["O", "2i", 0.324, 0.8199, 0.5295], ["O", "2i", 0.4597, 0.2574, 0.9195], ["N", "2i", 0.2652, 0.671, 0.4685]], "relaxed_in": "r²SCAN+rVV10", "starting_structure": "a measured one from the Crystallography Open Database"}, "ground_state": {"method": "r²SCAN+rVV10", "program": "our DFT code", "energy_above_hull_meV_per_atom": 356, "magnetic_order": "none"}, "notes_on_the_results": {"notes": ["The remaining notes are on the crystal's structure and ground state.", "Its volume ends 10% smaller and its cell's c ends 6% shorter than in the measured structure from which it began. The calculation leaves out thermal and zero-point expansion."]}, "run_times": {"this_property": ["Our DFT code, r²SCAN+rVV10 single point with density of states (56 atoms, 48 k-points, 378-point k-mesh for the density of states): 2.1 min on 16 vCPUs (Intel Xeon)."]}}